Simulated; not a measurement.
{"series": "Interstitial H, in a stack of orthorhombic Hf₀.₅Zr₀.₅O₂ between W(001) electrodes with 6.0 more O per nm², by its depth", "what_changes": "its depth", "about": "These values are gathered from the members' own records, and the series may have further members that aren't given here. A pair of members is compared in the methods that have both. The methods disagree on it if two put it in opposite orders, each by more than any stated margin, and it's otherwise too close to tell if one is within that margin. Signs are counted likewise. A percentage is null where the mean size is within the margin. Agreement between methods doesn't show that they're right.", "quantities": [{"quantity": "the formation energy at the electrode's Fermi level, with atoms from their elements, in eV", "methods_and_checks": ["Plane-wave PAW DFT, with waves that fade out about a cutoff of 510 eV and end at 561, a shifted 2×2×1 k-mesh and 0.2 eV of Gaussian smearing, extrapolated to none. The meta-GGA r²SCAN relaxed all the atoms, and so did the screened hybrid HSE06 for a defect that was put over 3.5 Å into the oxide. The other values, with the meta-GGA LAK's and the GGA PBEsol's, are single points on r²SCAN's structures. Each functional's last run had a search for lower electronic states, and a free spin unless a note says otherwise. A hybrid gives the oxide the widest gap of these, and is the least suited to the metal. Against 10 measured barriers for electrons, in stacks with stoichiometric interfaces, HSE06 was 1.34 eV off on average (42% of their size), mostly too low. That failed our check, as it did no better between like cases than predicting no change. Against 8 measured barriers for electrons, in stacks with oxidised interfaces, HSE06 was 0.80 eV off on average (25% of their size), mostly too low. That failed our check, as it did no better between like cases than predicting no change. A defect's shift of the barrier had the measured sign in 9 of 9 cases in HSE06, as a median over sites, though 7 of those medians were under 0.1 eV. No formation energy or size of a shift was checked. The cell is neutral, so any charge on the defect comes from the electrodes, whose Fermi level sets it. Every value is for this cell's 7.5 × 10¹³ defects per cm², with no correction to a lone defect. Inside the oxide that density favours smaller charges, lowers a positive defect's levels and raises a negative one's. No value has vibrations or temperature. "], "members": [{"member": "in the electrode's outer plane at interface 1", "HSE06": -0.32, "LAK": -0.21, "r²SCAN": -0.31, "PBEsol": -0.43}, {"member": "8.5 Å from the electrode's outer plane at interface 2, in the orthorhombic Hf₀.₅Zr₀.₅O₂", "note": "Its charge state is +1 in HSE06, LAK and r²SCAN.", "HSE06": 0.89, "LAK": 1.1, "r²SCAN": 0.98}, {"member": "0.9 Å from the electrode's outer plane at interface 2", "HSE06": -0.24, "LAK": -0.18, "r²SCAN": -0.18, "PBEsol": -0.27}, {"member": "3.1 Å inside the electrode from interface 2", "HSE06": 0.62, "LAK": 0.84, "r²SCAN": 0.68, "PBEsol": 0.46}], "agreement": {"margin": 0.05, "all methods": {"on_each_member's_sign": {"agree": 4, "disagree": 0}, "on_each_pair's_order": {"agree": 5, "disagree": 0, "too_close_to_tell": 1}}, "LAK against HSE06": {"on_each_member's_sign": {"agree": 4, "disagree": 0}, "on_each_pair's_order": {"agree": 5, "disagree": 0, "too_close_to_tell": 1}, "mean_difference": 0.15, "mean_absolute_difference_as_percent_of_the_mean_size": 29.0, "mean_absolute_difference_in_changes_between_members_as_percent_of_their_mean_size": 12.9}, "r²SCAN against HSE06": {"on_each_member's_sign": {"agree": 4, "disagree": 0}, "on_each_pair's_order": {"agree": 6, "disagree": 0}, "mean_difference": 0.055, "mean_absolute_difference_as_percent_of_the_mean_size": 10.6, "mean_absolute_difference_in_changes_between_members_as_percent_of_their_mean_size": 5.3}, "PBEsol against HSE06": {"on_each_member's_sign": {"agree": 3, "disagree": 0}, "on_each_pair's_order": {"agree": 3, "disagree": 0}, "mean_difference": -0.1, "mean_absolute_difference_as_percent_of_the_mean_size": 25.4, "mean_absolute_difference_in_changes_between_members_as_percent_of_their_mean_size": 13.8}}}, {"quantity": "the shift of the electron barrier at the nearer interface, in eV", "methods_and_checks": ["Plane-wave PAW DFT, with waves that fade out about a cutoff of 510 eV and end at 561, a shifted 2×2×1 k-mesh and 0.2 eV of Gaussian smearing, extrapolated to none. The meta-GGA r²SCAN relaxed all the atoms, and so did the screened hybrid HSE06 for a defect that was put over 3.5 Å into the oxide. The other values, with the meta-GGA LAK's and the GGA PBEsol's, are single points on r²SCAN's structures. Each functional's last run had a search for lower electronic states, and a free spin unless a note says otherwise. A hybrid gives the oxide the widest gap of these, and is the least suited to the metal. Against 10 measured barriers for electrons, in stacks with stoichiometric interfaces, HSE06 was 1.34 eV off on average (42% of their size), mostly too low. That failed our check, as it did no better between like cases than predicting no change. Against 8 measured barriers for electrons, in stacks with oxidised interfaces, HSE06 was 0.80 eV off on average (25% of their size), mostly too low. That failed our check, as it did no better between like cases than predicting no change. A defect's shift of the barrier had the measured sign in 9 of 9 cases in HSE06, as a median over sites, though 7 of those medians were under 0.1 eV. No formation energy or size of a shift was checked. The cell is neutral, so any charge on the defect comes from the electrodes, whose Fermi level sets it. Every value is for this cell's 7.5 × 10¹³ defects per cm², with no correction to a lone defect. Inside the oxide that density favours smaller charges, lowers a positive defect's levels and raises a negative one's. No value has vibrations or temperature. "], "members": [{"member": "in the electrode's outer plane at interface 1", "HSE06": 0.02, "LAK": 0.01, "r²SCAN": 0.0, "PBEsol": -0.01}, {"member": "0.9 Å from the electrode's outer plane at interface 2", "HSE06": 0.11, "LAK": 0.11, "r²SCAN": 0.1, "PBEsol": 0.08}, {"member": "3.1 Å inside the electrode from interface 2", "HSE06": -0.01, "LAK": -0.01, "r²SCAN": 0.0, "PBEsol": 0.0}], "agreement": {"margin": 0.02, "all methods": {"on_each_member's_sign": {"agree": 1, "disagree": 0, "too_close_to_tell": 2}, "on_each_pair's_order": {"agree": 2, "disagree": 0, "too_close_to_tell": 1}}, "LAK against HSE06": {"on_each_member's_sign": {"agree": 1, "disagree": 0, "too_close_to_tell": 2}, "on_each_pair's_order": {"agree": 2, "disagree": 0, "too_close_to_tell": 1}, "mean_difference": -0.00333, "mean_absolute_difference_as_percent_of_the_mean_size": 7.1, "mean_absolute_difference_in_changes_between_members_as_percent_of_their_mean_size": 8.3}, "r²SCAN against HSE06": {"on_each_member's_sign": {"agree": 1, "disagree": 0, "too_close_to_tell": 2}, "on_each_pair's_order": {"agree": 2, "disagree": 0, "too_close_to_tell": 1}, "mean_difference": -0.00667, "mean_absolute_difference_as_percent_of_the_mean_size": 28.6, "mean_absolute_difference_in_changes_between_members_as_percent_of_their_mean_size": 25.0}, "PBEsol against HSE06": {"on_each_member's_sign": {"agree": 1, "disagree": 0, "too_close_to_tell": 2}, "on_each_pair's_order": {"agree": 2, "disagree": 0, "too_close_to_tell": 1}, "mean_difference": -0.0167, "mean_absolute_difference_as_percent_of_the_mean_size": 50.0, "mean_absolute_difference_in_changes_between_members_as_percent_of_their_mean_size": 33.3}}}]}